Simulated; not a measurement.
{"formula": "CrSeS", "space_group": "P6_3mc", "property": "one free layer's structure and bands, and the energy to peel it off the crystal", "method": {"name": "r²SCAN+rVV10", "program": "dft", "known_error": "Layers with moments or a Hubbard U are all but untested against measurement, and in our tests of r²SCAN+rVV10 on others its exfoliation energies lay within the wide scatter of measurements for three crystals and 35% under the one measurement for a fourth, the gaps of 11 monolayers were on average a fifth narrower than tunnelling spectra give on a substrate (which itself narrows them), and the ionisation energies of three dichalcogenides were within 0.15 eV of the usual values on a substrate, so that with the narrow gaps their affinities came out 0.4 to 0.6 eV too large, while wide-gap BN's ionisation energy was 1.5 eV too small."}, "notes": ["A layer's two faces differ, and the crystal's layers all point one way, so the free layer's energy includes that of the field across it, which the crystal lacks.", "The gap is called direct or indirect in the zone of the layer's magnetic cell.", "X lies along the layer's a, and Y along its b.", "Here k is in the reciprocal vectors of the layer's cell.", "The layer is polar, so its ionisation energies and affinities are for its lower face and then its upper one, by the heights in its structure.", "The layer's values leave out spin–orbit coupling.", "The free layer keeps the order of spins that it has within the crystal, and no other was tried.", "The crystal's spins or orbitals distort it. The bulk structure given here averages that out, but the layer keeps it, and its strain and contacts are counted from the distorted crystal.", "The shortest contact between the crystal's layers is Se–S.", "The layer was relaxed with about 14 Å of vacuum between its images, keeping its symmetry, and wasn't tested for distortions or unstable vibrations. Its cell is converged to about 0.3% by its stress, with any steps made between relaxations in fixed cells.", "The space group and the ground state are the bulk crystal's, as are the sizes of the errors in the later notes, though their warnings about the method hold for the layer too.", "The remaining notes are on the crystal's structure and ground state.", "Without a U, the gap in r²SCAN+rVV10 of a compound with moments on an open d shell can be several times too narrow.", "r²SCAN+rVV10 can choose the wrong magnetic order, or give one to a crystal that really has none."], "caution": "Some of these results are doubtful; see the notes after them.", "values": {"exfoliation_energy_meV_per_Å2": 21.9, "exfoliation_energy_meV_per_atom": 65, "exfoliation_energy_from_a_better_stacking_meV_per_Å2": 22.7, "layer_band_gap_eV": 0.62, "layer_gap_is_direct": null, "layer_least_direct_gap_eV": 0.72, "layer_least_direct_gap_at": "a point near k = (0.41, 0.22)", "layer_ionisation_energy_eV": [5.81, 6.5], "layer_electron_affinity_eV": [5.19, 5.88], "layer_step_in_vacuum_level_eV": 0.69, "layer_magnetic_order": "antiferromagnetic", "layer_thickness_between_outermost_nuclei_Å": 3.03, "layer_strain_when_freed_percent": -0.2, "layer_spacing_in_the_crystal_Å": 6.24, "shortest_contact_between_layers_Å": 3.71}, "structure": {"free_layer": {"layer_group_in_its_standard_setting": "cm11", "cell": {"a": 5.522, "b": 6.453, "gamma": 90.0}, "columns": ["element", "x", "y", "height_Å", "moment_within_its_sphere_μB"], "atoms": [["Cr", 0.082, 0.0, 0.109, 1.91], ["Cr", 0.082, 0.5, 0.109, -1.91], ["Cr", 0.582, 0.25, 0.109, 1.91], ["Cr", 0.582, 0.75, 0.109, -1.91], ["Se", 0.4172, 0.0, -1.514, -0.07], ["Se", 0.4172, 0.5, -1.514, 0.07], ["Se", 0.9172, 0.25, -1.514, -0.07], ["Se", 0.9172, 0.75, -1.514, 0.07], ["S", 0.4162, 0.0, 1.514, -0.05], ["S", 0.4162, 0.5, 1.514, 0.05], ["S", 0.9162, 0.25, 1.514, -0.05], ["S", 0.9162, 0.75, 1.514, 0.05]], "relaxed_in": "r²SCAN+rVV10"}, "bulk_crystal": {"cell": {"a": 3.214, "c": 12.488}, "sites": [["Cr", "2a", 0, 0, 0], ["Se", "2b", "1/3", "2/3", 0.1298], ["S", "2b", "1/3", "2/3", 0.8878]], "relaxed_in": "r²SCAN+rVV10", "starting_structure": "a calculated one from the Open Quantum Materials Database"}}, "ground_state": {"method": "r²SCAN+rVV10", "program": "dft", "energy_above_hull_meV_per_atom": 202, "magnetic_order": "antiferromagnetic", "kind_of_order_is_decided_in_this_method": false}, "notes_on_the_results": {"notes": ["By an estimate from runs of rigid layers, the crystal would gain 0.8 meV/Å² by sliding its layers to another stacking.", "The layer's gap comes out indirect, with its valence top at a point 0.5 of the way from Γ to X and its conduction bottom at a point near k = (0.37, 0.48), but by under 0.1 eV, too little for the method to settle.", "The layer's gap in HSE06 isn't given, since that is set up only for a layer with a gap of its own whose two faces' vacuum levels differ by under 0.5 eV.", "The cell given is the layer's magnetic one, with 4 times the area of its chemical cell.", "The remaining notes are on the crystal's structure and ground state.", "The magnetic order is undecided, since the states that were compared may fill their orbitals differently.", "In its magnetic order, a distortion strains the crystal by up to 0.6%, which is averaged out in the structure that is given."]}, "run_times": {"this_property": ["r²SCAN+rVV10 single point, 7 runs (spin-polarised): from 13 s (12 atoms, 30 k-points, cell with vacuum) to 51 s (24 atoms, 90 k-points) on 16 vCPUs (AMD EPYC), summing to 3.5 min.", "r²SCAN+rVV10 relaxation in a fixed cell, 4 runs (12 atoms, 30 k-points, spin-polarised, cell with vacuum): from 13 s to 16 s (both of those: 4 steps) on 16 vCPUs (AMD EPYC), summing to 56 s.", "r²SCAN+rVV10 single point with band energies, 3 runs (12 atoms, 30 k-points, spin-polarised, cell with vacuum): from 24 s (bands at 27 k-points) to 74 s (bands at 125 k-points) on 16 vCPUs (AMD EPYC), summing to 2.8 min.", "Together these used 1.9 vCPU-hours."]}}